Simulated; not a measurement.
{"formula": "Sc3CBi", "space_group": "Pm-3m", "property": "electric field gradients and quadrupole couplings", "method": {"name": "r²SCAN", "program": "dft", "known_error": "In our tests on 74 crystals, 83 quadrupole couplings of various elements lay typically 10% from the measured ones, and within 25% four times in five, though small ones can be far off."}, "notes": ["The gradients are for atoms at rest. Vzz is the tensor's principal value of largest size. A coupling is the size of eQVzz/h, for the isotope's tabulated quadrupole moment Q (Stone, IAEA, INDC(NDS)-0833, 2021).", "Spin–orbit coupling is left out, which can move the gradients at and beside Bi. In our tests it moved some heavy elements' by next to nothing, and Bi's in Bi₂Se₃ by over half."], "structure": {"cell": {"a": 4.56}, "sites": [["Sc", "3c", 0, 0.5, 0.5], ["C", "1b", 0.5, 0.5, 0.5], ["Bi", "1a", 0, 0, 0]], "relaxed_in": "r²SCAN", "starting_structure": "a calculated one, made by putting other elements into a structure from the Materials Project or the Crystallography Open Database and relaxing it with the learned potential PET-OMat"}, "values": {"sites": {"Sc": {"Vzz_1e21_V_per_m2": -11.7, "asymmetry": 0.0, "Vzz_axis": "along ⟨100⟩ (towards a neighbouring C)", "isotope": "45Sc", "quadrupole_coupling_size_MHz": 62.2, "highest_NQR_line_MHz": 13.3}, "C": {"Vzz_1e21_V_per_m2": 0.0}, "Bi": {"Vzz_1e21_V_per_m2": 0.0}}}, "ground_state": {"method": "r²SCAN", "program": "dft", "energy_above_hull_meV_per_atom": 0, "magnetic_order": "none"}, "notes_on_the_results": {"notes": ["Among the atoms of Sc, Vzz lies along 3 different directions."]}, "run_times": {"this_property": ["r²SCAN single point with electric field gradients, 2 runs (5 atoms): 7 s (2,048 k-points) and 12 s (4,394 k-points) on 4 vCPUs (AMD EPYC)."]}}